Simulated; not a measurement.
{"formula": "InGaAs2", "space_group": "I-42d", "property": "point defect", "of": {"defect": "C on As's site"}, "method": {"name": "HSE06 supercell at one k-point, with the atoms held where r²SCAN+rVV10 left them after a search in PBEsol, and corrected for its size", "program": "VASP 6.6.1, with our DFT code for the band gap and the permittivities, and pydefect 0.10.1 for the correction", "known_error": "Only two deep acceptors' levels were checked, which were 0.06 and 0.13 eV deeper than measured."}, "notes": ["Charges from +1 to −1 were calculated, in a supercell of 48 atoms whose images lie 11.0 Å apart. There, at one mean-value k-point, away from Γ, VASP relaxed eight defect structures with PBEsol, and then, with r²SCAN+rVV10, the best at each charge that the defect held. A relaxation stops, often at its first step in the second functional, once it is predicted to gain under 4 meV more in the first or 8 meV in the second, and that gain is counted. One that runs out of steps may have up to 50 meV left. The size correction (after Kumagai and Oba) uses a static permittivity of 13.8 to 13.9 by axis, from our DFT code's perturbation theory with r²SCAN. That functional gives this crystal a direct gap of only 0.53 eV, so the permittivity is a rough one, from a coarse k-mesh that avoids the points of high symmetry.", "Only the nearest neighbours are listed, so longer bonds may be left out.", "A shallow level's depth isn't the hybrid's own, since the model takes its mass and permittivity from the study in r²SCAN."], "caution": "Some of these results are doubtful; see the notes after them.", "values": {"host_band_gap_eV": 0.86, "stable_charges": [0, -1], "transition_levels": [{"charges": "0/-1", "above_valence_band_eV": 0.02, "below_conduction_band_eV": 0.84, "kind": "shallow acceptor"}]}, "structure": {"cell": {"a": 5.875, "c": 11.654}, "sites": [["In", "4a", 0, 0, 0], ["Ga", "4b", 0, 0, 0.5], ["As", "8d", 0.2757, 0.25, 0.125]], "relaxed_in": "r²SCAN+rVV10", "starting_structure": "a calculated one from the Alexandria database"}, "ground_state": {"method": "r²SCAN+rVV10", "program": "our DFT code", "energy_above_hull_meV_per_atom": 8, "magnetic_order": "none"}, "notes_on_the_results": {"notes": ["VASP then ran HSE06 on two of the defect's structures and on the perfect cell, with the atoms held. Those are the states that were stable in r²SCAN or might become so, and the hybrid hasn't tested any other charge. The valence-band top is the perfect cell's highest level, moved by r²SCAN's step from its k-point to the true top, and the gap of 0.9 eV is HSE06's by our DFT code.", "As the Fermi level rises through the gap, the defect's charge goes from 0 to −1. (0/−1) is shallow: no deeper state of its hole was found, and a hydrogen-like model with a calculated band mass of 0.33 free-electron masses binds it by roughly 0.023 eV. No positive state was found to be stable in the gap.", "Counting from the valence-band top, the study from r²SCAN+rVV10's energies, in the same gap, has (0/−1) shallow, about 0.023 eV from the valence-band top by a hydrogen-like model.", "At a charge of −1, it has 2 Ga at 2.03 Å and 2 In at 2.25 Å, where As had 2 Ga at 2.45 Å and 2 In at 2.63 Å.", "In HSE06 some of the charge is in a band at a charge of 0, so that state is left out.", "These further numbers aren't settled. A state at a charge of 0 isn't counted, since some of the charge is in a band. If it is counted, then by HSE06's own states, at 0 and −1, (0/−1) lies 0.10 eV above the valence-band top. The energy of so spread a hole depends on the cell. At its one k-point, the perfect crystal's highest filled level lies 0.18 eV below the valence-band top, and the hole gains up to 0.11 eV by exchange with itself.", "The remaining notes are on the crystal's structure and ground state.", "Only estimates put some other structures of this formula higher, so one may still be lower. They rest partly on a stored DFT result in our DFT code's r²SCAN, shifted by a fit to the scale of our DFT code's r²SCAN+rVV10, and partly on a structure that a learned potential relaxed, and DFT didn't.", "At its size, the gap in r²SCAN+rVV10 is typically 20 to 40% too narrow, by our tests, and can be under half the real one."]}, "run_times": {"this_property": ["Our DFT code, r²SCAN single point, 2 runs (8 atoms): 7 s (75 k-points) and 13 s (200 k-points) on 4 vCPUs (AMD EPYC).", "Our DFT code, r²SCAN single point with band energies, 3 runs (8 atoms): from 10 s (5×5×5 k-mesh, bands at 4 k-points) to 21 s (147 k-points, bands at 70 k-points) on 4 vCPUs (AMD EPYC), summing to 42 s.", "Our DFT code, HSE06 single point (8 atoms, 75 k-points): 31 s on 16 vCPUs (AMD EPYC).", "Our DFT code, r²SCAN DFPT permittivity and Born charges with their ground state (8 atoms, 75 k-points): 9.6 min on 4 vCPUs (AMD EPYC).", "Our DFT code, r²SCAN DFPT Γ-point phonons with their ground state (8 atoms, 75 k-points): 8.4 min on 16 vCPUs (AMD EPYC).", "pydefect, finite-size charge corrections, 8 runs: 2 to 3 s each on 4 vCPUs (AMD EPYC), summing to 19 s.", "Its runs, timed or not, include those on the perfect crystal, and the semilocal search for the defect's structures."]}}